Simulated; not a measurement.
{"formula": "BiFeIO6", "space_group": "P-31c", "property": "electric field gradients and quadrupole couplings", "method": {"name": "r²SCAN", "program": "dft", "known_error": "In our tests on 74 crystals, none a known magnet or with a U, 83 quadrupole couplings lay typically 10% from the measured ones, but small ones can be far off, and in four salts with nearly degenerate d orbitals Fe's Mössbauer splittings were mostly 1.6 to 3 times too large."}, "notes": ["The gradients are for atoms at rest. Vzz is the tensor's principal value of largest size. A coupling is the size of eQVzz/h, for the isotope's tabulated quadrupole moment Q (Stone, IAEA, INDC(NDS)-0833, 2021, and for Bi arXiv:2503.19488). The gradients are calculated with harder PAW data than usual, which can change the gradients at elements other than Bi by about a tenth.", "Spin–orbit coupling is left out, which can move the gradients at and beside Bi and I. In our tests it moved some heavy elements' by next to nothing, and Bi's in Bi₂Se₃ by over half.", "The gradients are those of the magnetic state, whose order, uneven filling of the orbitals or slight distortion can give a site a gradient or an asymmetry that the structure's symmetry forbids. Where it makes a site's atoms differ, the largest is given. An NQR line leaves out the hyperfine field of that order, which would split it.", "The remaining notes are on the crystal's structure and ground state.", "With spin–orbit coupling a gap in r²SCAN is usually too narrow, so it needn't be nearer the real one than the gap without.", "r²SCAN can choose the wrong magnetic order, or give one to a crystal that really has none."], "caution": "The crystal's structure or ground state is in some doubt; see the notes after the results.", "values": {"sites": {"Bi": {"Vzz_1e21_V_per_m2": -4.71, "asymmetry": 0.0, "Vzz_axis": "along c", "isotope": "209Bi", "quadrupole_coupling_size_MHz": 48.1, "highest_NQR_line_MHz": 8.02}, "Fe": {"Vzz_1e21_V_per_m2": 0.68, "asymmetry": 0.0}, "I": {"Vzz_1e21_V_per_m2": 0.41, "asymmetry": 0.0, "isotope": "127I", "quadrupole_coupling_size_MHz": 6.81, "highest_NQR_line_MHz": 2.04}, "O": {"Vzz_1e21_V_per_m2": 11.8, "asymmetry": 0.62, "isotope": "17O", "quadrupole_coupling_size_MHz": 7.3, "highest_NQR_line_MHz": 2.05}}}, "structure": {"cell": {"a": 5.285, "c": 9.913}, "sites": [["Bi", "2b", 0, 0, 0], ["Fe", "2c", "1/3", "2/3", 0.25], ["I", "2d", "2/3", "1/3", 0.25], ["O", "12i", 0.0075, 0.3698, 0.6409]], "relaxed_in": "r²SCAN", "starting_structure": "a calculated one from the Alexandria database"}, "ground_state": {"method": "r²SCAN", "program": "dft", "energy_above_hull_meV_per_atom": 104, "magnetic_order": "antiferromagnetic"}, "notes_on_the_results": {"notes": ["By Löwdin's projections, Bi's p orbital along the axis of Vzz holds 0.51 electrons, and the two across it 0.48 each on average. These counts move charge from anions to cations, so they compare only between sites with like neighbours, and to about 0.03 electron. In our tests an imbalance of under 0.2 electron followed the gradient poorly.", "The remaining notes are on the crystal's structure and ground state.", "Without a U, the gap in r²SCAN of a compound with moments on an open d shell can be several times too narrow."]}, "run_times": {"this_property": ["r²SCAN single point with electric field gradients (18 atoms, 196 k-points, spin-polarised, 800 eV cutoff): 85 s on 16 vCPUs (Intel Xeon).", "r²SCAN single point (18 atoms, 196 k-points, spin-polarised): 48 s on 16 vCPUs (Intel Xeon).", "Together these used 35 vCPU-minutes."]}}